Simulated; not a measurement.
{"formula": "CsRbMgF4", "space_group": "I4mm", "property": "band gap under pressure", "method": {"name": "r²SCAN, from cells of slightly less and more volume with the shape and atoms relaxed, at 0 K", "program": "dft", "known_error": "In our tests of r²SCAN on nine mostly stiff crystals without moments, the gap's dE/d ln V was on average 1.0 eV from the measured one and its dE/dP 7 meV per GPa, though a soft crystal's error per GPa can be many times that."}, "notes": ["The remaining notes are on the crystal's structure and ground state.", "The gap of a halide in r²SCAN is typically 25 to 35% too narrow, by our tests."], "structure": {"cell": {"a": 4.117, "c": 14.399}, "sites": [["Cs", "2a", 0, 0, 0], ["Rb", "2a", 0, 0, 0.2964], ["Mg", "2a", 0, 0, 0.656], ["F", "2a", 0, 0, 0.5184], ["F", "2a", 0, 0, 0.7933], ["F", "4b", 0, 0.5, 0.1576]], "relaxed_in": "r²SCAN", "starting_structure": "a calculated one from the Alexandria database"}, "values": {"gap_slope_with_pressure_meV_per_GPa": 162, "gap_slope_with_log_volume_eV": -6.11, "least_direct_gap_slope_with_log_volume_eV": -6.57, "hydrostatic_bulk_modulus_GPa": 37.8}, "ground_state": {"method": "r²SCAN", "program": "dft", "energy_above_hull_meV_per_atom": 9, "band_gap_eV": 7.06, "magnetic_order": "none"}, "notes_on_the_results": {"notes": ["With 2% less and more volume (steps of 0.02 in ln V), and the shape and atoms relaxed, the pressure changes by +0.82 and −0.69 GPa, which is a bulk modulus of 37.8 GPa. Each 1% of volume changes a by 0.24% and c by 0.52%.", "The r²SCAN gap changes by +124 meV when squeezed and by −121 meV when stretched, so dE/d ln V is −6.11 eV and dE/dP is 161.7 meV per GPa.", "The least direct gap changes by +133 meV when squeezed and by −130 meV when stretched, so its dE/d ln V is −6.57 eV and its dE/dP is 173.8 meV per GPa."]}, "run_times": {"this_property": ["r²SCAN relaxation in a fixed cell, 7 runs (7 atoms, 400 k-points): from 7 s (1 step) to 15 s (5 steps) on 4 vCPUs (AMD EPYC), summing to 74 s.", "r²SCAN single point with band energies, 3 runs (7 atoms, bands at 39 k-points): from 4 s (72 k-points) to 4 s (64 k-points) on 4 vCPUs (AMD EPYC), summing to 12 s.", "Together these used 5.7 vCPU-minutes."]}}